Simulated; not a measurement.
{"fragment": "NiF", "formula": "NiF", "face": "δ-Ni₂Si(100)", "about": "Part of a network of reactions for the thermal atomic layer deposition of Ni2Si on itself. The slab was cut from the crystal at rev-vdW-DF2's lattice (a = 5.016, b = 3.715, c = 7.040 Å), and is 6.9 Å thick, with its lowest 44% of atoms held and Ni outermost. In rev-vdW-DF2 it had the lowest surface energy, by only 1 to 3%, of 57 endings of 9 low-index faces that aren't polar, each in its smallest cell, at chemical potentials midway between those of the film's equilibria with its two neighbouring solids. In rev-vdW-DF2's tests of this slab with Cl, CO and an adatom, a finer k-mesh than the energies' moved an energy of adsorption by up to 0.007 eV (0.5%), a wider cell (where the site was the same) by 0.009 eV (0.7%), and more held layers by 0.07 eV (5.0%), where the percentages are of those energies' mean size. The film is taken to be this form of the crystal, though it may grow in another, or be amorphous.", "method": "Plane-wave PAW DFT. rev-vdW-DF2 made the structures and vibrations, from starts that learned potentials proposed, and r²SCAN+rVV10, optB88-vdW and RPBE are single points on those structures. optB88-vdW is close kin to rev-vdW-DF2, so their agreement shows little, and RPBE has no dispersion, so it binds large fragments too weakly. A star marks what is adsorbed. Each fragment is alone in its cell on a clean face, where a film that grows is crowded and rough. Energies are electronic, with no zero-point energy unless they say so. The slab is Ni48Si24, with its lowest 32 atoms held, in a cell of 1.05 nm² by 22.5 Å, with a dipole correction. Its k-mesh is 2×2 shifted for structures and 3×3 for energies, which are extrapolated from a Gaussian smearing of 0.2 eV. Each energy had a search for lower electronic states. rev-vdW-DF2's also tested for a magnet, and the other methods have spin only where it found one. Free molecules and solids were relaxed in rev-vdW-DF2 too, in cells and meshes of their own, and each method has one cutoff for them and the slab. Atoms count as bonded within 1.22 times the sum of their covalent radii plus 0.1 Å, and hollows of different stacking aren't told apart. Wavenumbers are with the slab held still, so by the reduced mass the stretch of a bond to one of its atoms is too low, by up to about half where that atom is much the lighter.", "search": "The learned potential PET-MAD relaxed 40 starts, which were made by docking it at random sites. It then tried 16 changes to the lowest. Another learned potential relaxed 48 more starts. DFT relaxed 5 of the proposed structures.", "known_errors": ["Against 9 binding energies of H, O and small molecules on Ru, Rh and Ir, derived from measurements, the mean absolute error was 0.33 eV (29% of the mean size) in rev-vdW-DF2, 0.49 (43%) in r²SCAN+rVV10, 0.33 (29%) in optB88-vdW and 0.29 (25%) in RPBE. In rev-vdW-DF2, all of them were too strong. RPBE's error is mostly that of NH₃ and two alkanes, which it binds too weakly or not at all. In rev-vdW-DF2, 7 differences between them of over 0.2 eV (0.61 on average) were 25% off, and 100% had the right sign. So rev-vdW-DF2 missed our pass mark (0.2 eV and 25%, with differences under 50% off and 85% right in sign). Trends between faces are barely tested. No measured case had a halogen, a precursor or a large ligand, or was on Mo or a compound.", "In all 26 whole reactions that were checked against tabulated enthalpies (of metal halides, carbonyls and RuO₄), all four methods put the way from the gaseous precursor to the film too far uphill, by a mean 1.6 to 1.9 eV a molecule (47% to 57% of the mean size). Their spread doesn't show this error, and how it's shared among the steps is unknown.", "A random 75 early fragments were searched again, about three times as hard and from another seed. In rev-vdW-DF2 that found a state over 0.1 eV lower (3% of a mean formation energy) in 6 of them, by at most 0.8 eV. The larger ones among them had had about 50 to 65 starts on PET-MAD, where later ones have 112."], "first_starts_that_became_something_else_on_PET-MAD": {"Ni* + F*": 4}, "formation_energy_eV": {"reaction": "Ni(solid) + HF(g) → NiF* + 0.5 H2(g)", "rev-vdW-DF2": -0.16, "r²SCAN+rVV10": -0.25, "optB88-vdW": -0.21, "RPBE": -0.04, "range": "0.21 eV, 127% of their mean size (0.09 eV without RPBE)", "signs": "agree"}, "in_rev-vdW-DF2": {"bonded": "Ni to 3 Ni and 2 Si; F to 1 Ni", "bonds_to_the_slab_Å": {"Ni1–Si(s)": [2.25, 2.28], "Ni1–Ni(s)": [2.41, 2.64, 2.72], "F2–Ni(s)": [2.02]}, "own_bonds_Å": {"Ni1–F2": 1.91}, "bader_charge_e": -0.52, "bader_charges_e": {"Ni1": 0.15, "F2": -0.67}, "work_function_eV": {"clean": 4.95, "with_it": 5.25}, "d_band_centre_of_the_bonded_atoms_when_clean_eV": -1.64, "largest_move_of_a_slab_atom_Å": 0.22, "wavenumbers_cm-1": "81 100 163 204 229 421", "poses_and_their_eV_above_it_on_the_structures_mesh": [["Ni to 3 Ni and 3 Si", 0.0], ["Ni to 3 Ni and 2 Si; F to 1 Ni", 0.0], ["Ni to 4 Ni and 2 Si; F to 1 Ni", 0.04], ["Ni to 4 Ni and 1 Si; F to 1 Ni", 0.41]], "structure_Å": "Ni1 0.00 0.00 0.52; F2 0.32 1.46 1.72; Ni(s) -0.78 -0.95 -1.81; Ni(s) 0.93 0.88 -1.52; Si(s) -1.40 1.20 -0.78; Si(s) 1.37 -1.39 -0.66; Ni(s) 0.23 2.67 0.10"}, "run_times": ["a search for a fragment's poses with the learned potential PET-MAD (74 atoms): 130 s on 16 vCPUs (AMD EPYC).", "relaxations with a learned potential, and not DFT (74 atoms): 7 s on one shared H100.", "rev-vdW-DF2 relaxation of a slab, 6 runs (72 to 74 atoms): 23 to 223 s each on 16 vCPUs (AMD EPYC, Intel Xeon).", "rev-vdW-DF2 single point on a slab, with a search for lower electronic states, 4 runs (72 to 74 atoms): 21 to 268 s each on 16 vCPUs (AMD EPYC).", "r²SCAN+rVV10 single point on a slab, with a search for lower electronic states, 2 runs (72 to 74 atoms): 89 to 130 s each on 16 vCPUs (AMD EPYC).", "optB88-vdW single point on a slab, with a search for lower electronic states, 2 runs (72 to 74 atoms): 32 to 50 s each on 16 vCPUs (AMD EPYC, Intel Xeon).", "RPBE single point on a slab, with a search for lower electronic states, 2 runs (72 to 74 atoms): 26 to 111 s each on 16 vCPUs (AMD EPYC, Intel Xeon).", "rev-vdW-DF2 force constants of an adsorbate by finite differences in the DFT code (74 atoms): 696 s on 16 vCPUs (Intel Xeon)."]}